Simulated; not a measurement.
{"formula": "CsK3Au2H6", "space_group": "P-3m1", "property": "Mössbauer parameters", "of": {"nucleus": "197Au"}, "method": {"name": "r²SCAN", "program": "dft", "known_error": "Those of linear gold(I) were 11 to 38% too small, and those of square-planar gold(III) up to 1.9 mm/s off, most of all where the measured one is near zero."}, "notes": ["Spin–orbit coupling is left out, which can move the gradients at and beside Au. In our tests it moved some heavy elements' by next to nothing, and Bi's in Bi₂Se₃ by over half.", "The line was fitted to shifts from −1.47 to +2.45 mm/s, so one outside that range may be further off.", "The remaining notes are on the crystal's structure and ground state.", "The gap in r²SCAN is typically 20 to 30% too narrow, by our tests."], "values": {"sites": {"Au": {"isomer_shift_mm_per_s": null, "quadrupole_splitting_mm_per_s": 10.82, "Vzz_1e21_V_per_m2": 102, "asymmetry": 0, "Vzz_axis": "along c"}}}, "structure": {"cell": {"a": 6.209, "c": 8.476}, "sites": [["Cs", "1a", 0, 0, 0], ["K", "1b", 0, 0, 0.5], ["K", "2d", "1/3", "2/3", 0.327], ["Au", "2d", "1/3", "2/3", 0.7147], ["H", "6i", 0.1747, 0.8253, 0.7153]], "relaxed_in": "r²SCAN", "starting_structure": "a calculated one from the Alexandria database"}, "ground_state": {"method": "r²SCAN", "program": "dft", "energy_above_hull_meV_per_atom": 60, "magnetic_order": "none"}, "notes_on_the_results": {"notes": ["The parameters are for atoms at rest. Velocities are for the γ ray of 77.3 keV. The splitting has the sign of eQVzz, for the ground level's tabulated quadrupole moment Q of +547 mb (Stone, IAEA, INDC(NDS)-0833, 2021).", "At Au the isomer shift comes out as +2.65 mm/s.", "By Löwdin's projections in the DFT code, Au's d orbitals hold 9.73 electrons, and dxy + dx²−y² − (dxz + dyz)/2 − dz² is −0.04, with z along the axis of Vzz. These counts move charge from anions to cations, so they compare only between sites with like neighbours, and to about 0.03 electron. A positive imbalance makes Vzz more positive, but uneven p orbitals, which aren't counted, often outweigh it.", "The isomer shift is against a source in Pt, from the density at the nucleus by a straight line that is fitted to the measured shifts of 12 sites. It misses those by nearly a fifth of their range, so the shift isn't given as a value."]}, "run_times": {"this_property": ["r²SCAN single point with electric field gradients (12 atoms, 144 k-points): 19 s on 4 vCPUs (Intel Xeon).", "r²SCAN single point (12 atoms, 144 k-points): 17 s on 4 vCPUs (Intel Xeon).", "Together these used 2.4 vCPU-minutes."]}}